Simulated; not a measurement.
{"formula": "Hf2V3Ge", "space_group": "P6_3/mmc", "property": "orbital make-up of the electronic states", "method": {"name": "r²SCAN, with Löwdin's projections of the states", "program": "our DFT code", "known_error": "In our tests on 61 crystals, our DFT code and VASP agreed within 0.05 eV on a centre and 1 point on a share nine times in ten, but another choice of orbitals often changes a share by 10 to 60% of itself, and typically moves a centre by 0.1 eV, or by 0.3 for an early metal's d and 0.7 for a metal's p."}, "notes": ["Our DFT code projects the states on free atoms' orbitals, made orthogonal by Löwdin's method, and our own script averages over energy, so counts and shares are approximate.", "A shell's centre is the mean energy of the middle 80% of its filled states, over all its element's atoms, and its marks are the means around their 10% and 90% points. Its count includes its share of the bonds, so a formally empty shell has one too.", "Energies are from the Fermi level, and states are counted down to −17 eV. A shell may have gaps between its marks, so its centre is a mean and needn't be a level. Weight in a distant band can pull a mark far out, and the centre too.", "Densities of states are of both spins, and are converged to about 5%, except beside narrow peaks and in dips. Those at the Fermi level are averaged over about 0.1 eV, so beside a steep edge they take in its tail.", "The rest of the states lies in shells that aren't named, such as most elements' outer s, or in no orbital, as between the atoms. Most metals' empty p shells aren't projected on, so their neighbours' counts and shares take in part of that weight.", "These states are calculated without spin–orbit coupling, which would split Hf 5d.", "The remaining notes are on the crystal's structure and ground state.", "r²SCAN can give a metal moments that are too large, or that the real one lacks, and can choose the wrong order."], "caution": "The crystal's structure or ground state is in some doubt; see the notes after the results.", "structure": {"cell": {"a": 5.242, "c": 8.459}, "sites": [["Hf", "4f", "1/3", "2/3", 0.058], ["V", "6h", 0.8234, 0.6468, 0.25], ["Ge", "2a", 0, 0, 0]], "relaxed_in": "r²SCAN", "starting_structure": "a calculated one from the Materials Project"}, "values": {"filled_shells": {"Hf 5d": {"electrons_per_atom": 3.0, "centre_eV": -1.66, "lower_mark_eV": -4.3, "upper_mark_eV": -0.4}, "V 3d": {"electrons_per_atom": 3.9, "centre_eV": -1.37, "lower_mark_eV": -3.2, "upper_mark_eV": -0.4}, "Ge 4s": {"electrons_per_atom": 1.4, "centre_eV": -9.25, "lower_mark_eV": -9.9, "upper_mark_eV": -5.0}, "Ge 4p": {"electrons_per_atom": 3.3, "centre_eV": -3.29, "lower_mark_eV": -5.2, "upper_mark_eV": -0.9}}, "states_at_the_fermi_level_per_eV_per_atom": 0.48, "mean_states_per_eV_per_atom_in_ranges_from_the_fermi_level": {"−1.5 to 0 eV": 1.38, "−0.3 to 0 eV": 0.66, "0 to 0.3 eV": 0.78, "0 to 1.5 eV": 0.72}, "shares_at_the_fermi_level_percent": {"V 3d": 53, "Hf 5d": 30, "Ge 4p": 4, "Ge 4s": 1, "the rest": 12}, "states_at_the_fermi_level_per_eV_per_atom_of_its_element": {"Hf 5d": 0.44, "V 3d": 0.51, "Ge 4s": 0.016, "Ge 4p": 0.12}}, "ground_state": {"method": "r²SCAN", "program": "our DFT code", "energy_above_hull_meV_per_atom": 41, "magnetic_order": "ferrimagnetic"}, "notes_on_the_results": {"notes": ["Within 1.5 eV of the Fermi level the density of states, per eV and atom and averaged over about 0.1 eV, is highest (1.92) at −0.95 eV. It stays above half of that from −1.73 to −0.28 eV, which reaches beyond those 1.5 eV. Within 1.5 eV of the Fermi level it is lowest (0.45) at −0.05 eV.", "The remaining notes are on the crystal's structure and ground state.", "In its magnetic order, a distortion strains the crystal by up to 0.4% and shifts atoms by up to 0.03 Å, which is averaged out in the structure that is given."]}, "run_times": {"this_property": ["Our DFT code, r²SCAN single point with density of states (12 atoms, 320 k-points, 1,800-point k-mesh for the density of states, spin-polarised): 4.7 min on 16 vCPUs (Intel Xeon)."]}}